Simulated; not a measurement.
{"formula": "V3Pd4", "space_group": "P6/mmm", "property": "relaxed structure and formation energy", "method": {"name": "r²SCAN", "program": "dft", "known_error": "On alloys and other crystals with few anions or none in our tests, it missed measured formation enthalpies by 0.05 eV per atom and volumes by 1.5% on average. Its competing phases and elements may have used any of our builds. Put on one zero, their energies agreed within 0.13 meV per atom in nine of ten, but about one magnetic run in fifty ended in another state."}, "notes": ["A learned potential took the relaxation's first steps, and DFT finished it. No distortion of lower symmetry was looked for, except any that an order of spins or orbitals brings, so the crystal may be unstable against one.", "The hull is built from a list of measured and predicted phases of these elements, in the same method. Most of those were relaxed by a learned potential and then loosely by DFT, which in a few left the potential's cell as it was.", "In our tests the cohesive energies of 22 transition metals missed by 0.4 eV per atom on average, and a compound carries its elements' errors in proportion.", "The states at the Fermi level are averaged over about 0.1 eV.", "A label such as Pd1 counts that element's sites, in the structure's order.", "The formation energy is relative to bcc V and fcc Pd (ferromagnetic in r²SCAN, unlike the real metal; the moments lower that metal by about 10 meV per Pd atom).", "Our list of phases has no other structure of this formula, so none was compared."], "values": {"formation_energy_eV_per_atom": -0.16, "energy_above_hull_meV_per_atom": 123, "cohesive_energy_eV_per_atom": 4.5, "band_gap_eV": 0.0, "states_at_fermi_level_per_eV_per_atom": 0.87, "unenhanced_sommerfeld_coefficient_mJ_per_K2_per_mol_of_atoms": 2.04, "density_g_per_cm3": 9.75, "volume_Å3_per_atom": 14.07, "magnetic_order": "none", "dimensions_of_bonding": 3, "is_polar": false, "nearest_neighbours_Å": {"V–V": 2.4, "Pd–Pd": 2.41}, "neighbours": {"V": "4 V at 2.40 Å and 8 Pd (4 at 2.71 and 4 at 2.83 Å) [icosahedron]", "Pd1": "9 Pd (3 at 2.77 and 6 at 3.02 Å) and 6 V at 2.83 Å", "Pd2": "8 Pd (1 at 2.41, 1 at 2.52 and 6 at 3.02 Å) and 6 V at 2.71 Å"}, "lowest_mixture_of_other_formulas": [{"formula": "VPd2", "space_group": "Immm", "share_of_atoms": 0.643, "formation_energy_eV_per_atom": -0.314, "structure_is_from": "the Materials Project"}, {"formula": "V3Pd2", "space_group": "I4/mmm", "share_of_atoms": 0.357, "formation_energy_eV_per_atom": -0.228, "structure_is_from": "OQMD"}], "energy_above_that_mixture_meV_per_atom": 123}, "structure": {"cell": {"a": 4.802, "c": 4.933}, "sites": [["V", "3f", 0.5, 0, 0], ["Pd", "2d", "1/3", "2/3", 0.5], ["Pd", "2e", 0, 0, 0.2552]], "relaxed_in": "r²SCAN", "before_relaxation": {"source": "a calculated one from the Alexandria database", "space_group": "P6/mmm", "cell": {"a": 4.843, "c": 4.983}, "sites": [["V", "3f", 0.5, 0, 0], ["Pd", "2d", "1/3", "2/3", 0.5], ["Pd", "2e", 0, 0, 0.2549]]}}, "notes_on_the_results": {"notes": ["No lower state came from starting with parallel or opposed spins."]}, "run_times": {"relaxation_and_ground_state": ["The learned potential PET-OMat, first guess at the structure, which DFT may not use (7 atoms): 9 s on 4 vCPUs (AMD EPYC).", "r²SCAN single point, 14 runs: from 5 s (7 atoms, 8×8×8 k-mesh, light settings) to 65 s (14 atoms, 256 k-points, spin-polarised, light settings) on 4 vCPUs, summing to 4.5 min.", "r²SCAN single point, 2 runs (spin-polarised, light settings): 17 s (7 atoms, 8×8×8 k-mesh) and 27 s (14 atoms, 256 k-points) on 16 vCPUs.", "r²SCAN relaxation, 2 runs (7 atoms): 7 s (10×10×10 k-mesh, 4 steps) and 18 s (8×8×8 k-mesh, 6 steps) on 4 vCPUs.", "r²SCAN single point with band energies (7 atoms, 8×8×8 k-mesh, bands at 186 k-points): 21 s on 4 vCPUs (Intel Xeon 6975P-C).", "Together these used 34 vCPU-minutes."]}}